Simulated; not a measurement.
{"formula": "Ba2TiO3F", "space_group": "P4/nmm", "property": "lattice thermal conductivity", "of": {"temperature_K": 300}, "method": {"name": "harmonic phonons by finite displacements in r²SCAN+U", "program": "Our DFT code for the forces and phonopy 4.13 for the interpolation, with our own scripts for the force constants and sums", "known_error": "In our tests of r²SCAN, 11 of 136 crystals with a measured structure had an imaginary mode, and in 7 crystals whose lowest mode was at 20i to 73i cm⁻¹, VASP's lay within 9 cm⁻¹ of it."}, "notes": ["Its magnetic state has less symmetry than its space group, as has any distortion that comes with it, which can split modes, and where it makes two kinds of one named point, the softer is listed.", "The remaining notes are on the crystal's structure and ground state.", "r²SCAN+U can choose the wrong magnetic order, or give one to a crystal that really has none.", "A U can give moments to a compound with one d electron that really has none, as it does the metal SrVO₃, and VO₂, whose ions really pair."], "caution": "Some of these results are doubtful; see the notes after them.", "values": {"conductivity_W_per_m_K": null}, "structure": {"origin_choice": 2, "cell": {"a": 4.056, "c": 13.766}, "sites": [["Ba", "2c", 0.25, 0.25, 0.1017], ["Ba", "2c", 0.25, 0.25, 0.3787], ["Ti", "2c", 0.25, 0.25, 0.7638], ["O", "2c", 0.25, 0.25, 0.9083], ["O", "4f", 0.75, 0.25, 0.2544], ["F", "2c", 0.25, 0.25, 0.5798]], "relaxed_in": "r²SCAN+U (U = 1.4 eV on Ti)", "starting_structure": "a calculated one from the Open Quantum Materials Database"}, "ground_state": {"method": "r²SCAN+U", "program": "our DFT code", "energy_above_hull_meV_per_atom": 38, "magnetic_order": "antiferromagnetic", "kind_of_order_is_decided_in_this_method": false}, "notes_on_the_results": {"notes": ["No conductivity was calculated, since the Boltzmann equation needs every phonon to be real.", "There are imaginary modes at 6 of the 6 wavevectors that were calculated. The lowest calculated mode is 323i cm⁻¹ at R. It has 65% of its kinetic energy on O and 26% on Ba. O moves furthest. So the crystal, as calculated, would distort at 0 K. But the noise in the force constants is put at 8.09 eV/Å², far above the usual. With a Hubbard U that can mean that the slightest shifts rearrange the electrons, so that the forces aren't proportional to them. The size of that frequency then means little. The interpolation between the waves goes down to 515i cm⁻¹, which may be its own error.", "With a Hubbard U, so large an imaginary mode, beside unusually noisy force constants, may mean that the electrons' calculated state is itself unstable, or nearly so, to an order of charges or orbitals that its cell or symmetry leaves out. It then doesn't show that the real crystal distorts. So none of its frequencies counts as a value.", "Its d or f orbitals are ordered, and how its modes split depends on which of their states the search found.", "The remaining notes are on the crystal's structure and ground state.", "The lowest calculated mixture of competing phases rests on the fitted energy of Ti, with which that metal's compounds are usually off by 0.1 eV for each of its atoms, and seldom by over 0.3. Alloys and other metal-rich compounds of Ti are left out in r²SCAN+U, and one of them might lower the mixture.", "The magnetic order is undecided, since the lowest states are too close to rank with confidence.", "The gap depends on the order: in r²SCAN+U and on the same k-points, another state, with a net moment of 1.0 μB per formula unit, has a gap that is 0.63 eV narrower."]}, "run_times": {"this_property": ["Our DFT code, r²SCAN+U single point, 113 runs (spin-polarised): from 42 s (28 atoms, 128 k-points) to 9.3 min (56 atoms, 64 k-points) on 16 vCPUs, summing to 5.5 h.", "Our DFT code, PBEsol+U single point, 4 runs (28 atoms, spin-polarised): from 17 s (18 k-points) to 47 s (24 k-points) on 4 vCPUs (AMD EPYC), summing to 2.0 min.", "Our DFT code, PBEsol+U search for the lowest filling of the orbitals, 2 runs (28 atoms, 8 k-points, spin-polarised, light settings): 5.0 to 7.5 min each on 4 vCPUs (AMD EPYC).", "Our DFT code, PBEsol+U relaxation, 3 runs (28 atoms, spin-polarised): from 28 s (18 k-points, 9 steps) to 46 s (100 k-points, 2 steps) on 16 vCPUs (AMD EPYC), summing to 1.8 min.", "Our DFT code, PBEsol+U single point with band energies, 2 runs (28 atoms, 100 k-points, spin-polarised): 72 s (bands at 26 k-points) and 87 s (bands at 88 k-points) on 16 vCPUs.", "Our DFT code, PBEsol+U DFPT permittivity and Born charges with their ground state (28 atoms, 32 k-points, further k-points of its own for the field's response, spin-polarised): 1.8 min on 16 vCPUs (AMD EPYC).", "phonopy, phonon spectrum and thermal properties from given force constants (14 atoms): 2 s on 4 vCPUs (AMD EPYC).", "phonopy, phonon density of states from given force constants (14 atoms): 2 s on 4 vCPUs (AMD EPYC).", "Together these used 91 vCPU-hours."]}}